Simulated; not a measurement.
{"formula": "SrZrSb", "space_group": "P4/nmm", "property": "magnetic moments under pressure", "method": {"name": "r²SCAN+rVV10, from cells of slightly less and more volume with the shape and atoms relaxed, at 0 K", "program": "dft", "known_error": "In our tests of r²SCAN on three strongly magnetic metals, the net moment's fall with pressure was within 12% of the measured one in two of them, but three times too small in YFe₂, and in 29 crystals whose d ln m/d ln V was 1 or more, another meta-GGA found no magnetic order in half, and typically differed by a factor of two in the rest."}, "notes": ["The values leave out spin–orbit coupling."], "caution": "The crystal's structure or ground state is in some doubt; see the notes after the results.", "values": {"log_moment_slope_with_log_volume": null, "hydrostatic_bulk_modulus_GPa": 54.8}, "structure": {"origin_choice": 2, "cell": {"a": 4.474, "c": 8.722}, "sites": [["Sr", "2c", 0.25, 0.25, 0.3446], ["Zr", "2a", 0.75, 0.25, 0], ["Sb", "2c", 0.25, 0.25, 0.7599]], "relaxed_in": "r²SCAN+rVV10", "starting_structure": "a calculated one from the Alexandria database"}, "ground_state": {"method": "r²SCAN+rVV10", "program": "dft", "energy_above_hull_meV_per_atom": 87, "magnetic_order": "antiferromagnetic", "kind_of_order_is_decided_in_this_method": false}, "notes_on_the_results": {"notes": ["With 2% less and more volume (steps of 0.02 in ln V), and the shape and atoms relaxed, in the same magnetic order, the pressure changes by +1.16 and −1.03 GPa, which is a bulk modulus of 54.8 GPa. Each 1% of volume changes a by 0.27% and c by 0.46%.", "The moments are too weak for a slope, at 0.050 μB per atom. From the squeezed cell to the stretched one, the integral of the spin density's size is 0.038, 0.050 and 0.060 μB per atom.", "The remaining notes are on the crystal's structure and ground state.", "The magnetic order is undecided, since the lowest states are too close to rank with confidence. Only some starts reach its moments, and DFT often gives such a metal moments that the real one lacks, so this one's may not be real."]}, "run_times": {"this_property": ["r²SCAN+rVV10 relaxation in a fixed cell, 9 runs (12 atoms, 270 k-points, spin-polarised): from 53 s to 2.7 min (both of those: 3 steps) on 16 vCPUs (Intel Xeon), summing to 14 min."]}}